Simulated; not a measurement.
{"formula": "K2InBiO", "space_group": "P2_1/m", "property": "Bader charges", "method": {"name": "r²SCAN+rVV10, with Bader's analysis of the density", "program": "our DFT code", "known_error": "In our tests on over 100 crystals, our DFT code's and VASP's mean charges of an element differed by 0.01 e in the median, and by about 0.3 e at most, in perchlorates, where our DFT code's match a calculation with all the electrons."}, "notes": ["A Bader charge is not an oxidation state: in a salt it's usually smaller, and in an alloy it also counts how the atoms share the space.", "Our own script averages the atoms' charges, and gives any maximum of the density on a bond between two like atoms of a non-metal or metalloid to those atoms.", "The values leave out spin–orbit coupling.", "The remaining notes are on the crystal's structure and ground state.", "The ground state's two gaps alone don't show whether spin–orbit coupling has inverted the bands.", "Without spin–orbit coupling, the gap in r²SCAN+rVV10 of a compound of Pb, Bi or Po can be far wider than the real one, as it is in PbTe and Bi₂Te₃.", "With spin–orbit coupling a gap in r²SCAN+rVV10 is usually too narrow, unless the bands are inverted, so it needn't be nearer the real one than the gap without."], "structure": {"cell": {"a": 8.345, "b": 4.497, "c": 8.584, "beta": 113.28}, "sites": [["K", "2e", 0.0905, 0.25, 0.3904], ["K", "2e", 0.6423, 0.25, 0.2389], ["In", "2e", 0.1247, 0.25, 0.9319], ["Bi", "2e", 0.7278, 0.25, 0.8385], ["O", "2e", 0.1432, 0.25, 0.7019]], "relaxed_in": "r²SCAN+rVV10", "starting_structure": "a calculated one from the Alexandria database"}, "values": {"mean_charges_e": {"K": 0.79, "In": 0.7, "Bi": -0.92, "O": -1.36}, "mean_basin_volumes_Å3": {"K": 23.1, "In": 23.6, "Bi": 56.9, "O": 20.5}}, "ground_state": {"method": "r²SCAN+rVV10", "program": "our DFT code", "energy_above_hull_meV_per_atom": 70, "magnetic_order": "none"}, "run_times": {"this_property": ["Our DFT code, r²SCAN+rVV10 single point with Bader charges (10 atoms, 140 k-points): 7 s on 16 vCPUs (AMD EPYC)."]}}